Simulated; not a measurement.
{"formula": "Ti2Ni3Si", "space_group": "P6_3/mmc", "property": "plasma frequency and Fermi velocity", "method": {"name": "r²SCAN", "program": "The DFT code and BoltzTraP2 26.3.1", "known_error": "In our tests on 28 metals, its plasma frequencies missed the measured ones by 13% in the median and were mostly too high, most of all in the magnets Fe and FeSn, at 1.7 and 2.6 times the measured."}, "notes": ["BoltzTraP2 interpolated the bands from 4878 irreducible k-points. The sums over the Fermi surface are at 300 K, without spin–orbit coupling. The plasma frequency is Drude's, unscreened. All electrons are taken to have one mean free path λ, which isn't calculated. Correlations that make electrons heavier are left out.", "These are the figures of the magnetic order that is given, and can change much with that order.", "The remaining notes are on the crystal's structure and ground state.", "r²SCAN can give a metal moments that are too large, or that the real one lacks, and can choose the wrong order."], "structure": {"cell": {"a": 4.794, "c": 7.462}, "sites": [["Ti", "4f", "1/3", "2/3", 0.0622], ["Ni", "6h", 0.8305, 0.661, 0.25], ["Si", "2a", 0, 0, 0]], "relaxed_in": "r²SCAN", "starting_structure": "a calculated one from the Materials Project"}, "values": {"plasma_frequency_eV": 3.26, "rms_fermi_velocity_1e5_m_per_s": 2.38, "resistivity_times_mean_free_path_1e-16_ohm_m2": 12.5, "lowest_plasma_frequency_eV": 2.73, "highest_plasma_frequency_eV": 4.11, "resistivity_times_mean_free_path_along_best_axis_1e-16_ohm_m2": 8.91, "resistivity_times_mean_free_path_along_worst_axis_1e-16_ohm_m2": 15.7, "spin_polarisation_of_current_percent": -16}, "ground_state": {"method": "r²SCAN", "program": "dft", "energy_above_hull_meV_per_atom": 19, "magnetic_order": "ferromagnetic"}, "notes_on_the_results": {"notes": ["The plasma frequency is 2.73 eV in the ab plane and 4.11 along c, with a root mean square of 3.26.", "The resistivity times λ is 15.7 × 10⁻¹⁶ Ω m² in the ab plane and 8.91 along c, with a harmonic mean of 12.5.", "The mean plasma frequency is 2.12 eV for the majority spin and 2.47 eV for the minority spin, which add in squares. In these sums the two spins have 0.64 and 0.25 states per eV and atom, with root-mean-square velocities of 1.82 and 3.43 × 10⁵ m/s. With one relaxation time, the current's spin polarisation is 16%, in favour of the minority spin."]}, "run_times": {"this_property": ["r²SCAN single point with band energies, 25 runs (12 atoms, 968 k-points, spin-polarised): from 13 s (bands at 56 k-points) to 42 s (bands at 443 k-points) on 16 vCPUs (AMD EPYC), summing to 14 min.", "BoltzTraP2, band interpolation and Boltzmann transport, 5 runs (12 atoms, 19 bands): from 6 s (56 irreducible k-points) to 37 s (1,820 irreducible k-points) on 4 vCPUs (AMD EPYC), summing to 67 s.", "BoltzTraP2, band interpolation and Boltzmann transport (12 atoms, 19 bands, 4,878 irreducible k-points): 2.3 min on 32 vCPUs (Intel Xeon).", "Together these used 4.9 vCPU-hours."]}}